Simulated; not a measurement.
{"formula": "SrCa2LaCu", "space_group": "P4/mmm", "property": "relaxed structure and formation energy", "method": {"name": "r²SCAN", "program": "dft", "known_error": "On alloys and other crystals with few anions or none in our tests, it missed measured formation enthalpies by 0.05 eV per atom and volumes by 1.5% on average. Its competing phases and elements may have used any of our builds. Put on one zero, their energies agreed within 0.13 meV per atom in nine of ten, but about one magnetic run in fifty ended in another state."}, "notes": ["A learned potential took the relaxation's first steps, and DFT finished it. No distortion of lower symmetry was looked for, except any that an order of spins or orbitals brings, so the crystal may be unstable against one.", "The hull is built from a list of measured and predicted phases of these elements, in the same method. Most of those were relaxed by a learned potential and then loosely by DFT, which in a few left the potential's cell as it was.", "In our tests the cohesive energies of 22 transition metals missed by 0.4 eV per atom on average, and a compound carries its elements' errors in proportion.", "The states at the Fermi level are averaged over about 0.1 eV.", "Our list of phases has no other structure of this formula, so none was compared."], "structure": {"cell": {"a": 5.885, "c": 5.581}, "sites": [["Sr", "1a", 0, 0, 0], ["Ca", "2e", 0, 0.5, 0.5], ["La", "1c", 0.5, 0.5, 0], ["Cu", "1d", 0.5, 0.5, 0.5]], "relaxed_in": "r²SCAN", "before_relaxation": {"source": "a calculated one from the Alexandria database", "space_group": "P4/mmm", "cell": {"a": 5.846, "c": 5.634}, "sites": [["Sr", "1a", 0, 0, 0], ["Ca", "2e", 0, 0.5, 0.5], ["La", "1c", 0.5, 0.5, 0], ["Cu", "1d", 0.5, 0.5, 0.5]]}}, "values": {"formation_energy_eV_per_atom": 0.024, "energy_above_hull_meV_per_atom": 92, "cohesive_energy_eV_per_atom": 2.73, "band_gap_eV": 0.0, "states_at_fermi_level_per_eV_per_atom": 1.15, "unenhanced_sommerfeld_coefficient_mJ_per_K2_per_mol_of_atoms": 2.7, "density_g_per_cm3": 3.18, "volume_Å3_per_atom": 38.67, "magnetic_order": "none", "dimensions_of_bonding": 3, "is_polar": false, "nearest_neighbours_Å": {"La–Cu": 2.79, "Ca–Cu": 2.94, "Sr–Ca": 4.06}, "neighbours": {"Sr": "8 Ca at 4.06 Å and 4 La at 4.16 Å [cuboctahedron]", "Ca": "2 Cu at 2.94 Å (180° apart), 4 Sr at 4.06 Å and 4 La at 4.06 Å", "La": "2 Cu at 2.79 Å (180° apart), 8 Ca at 4.06 Å and 4 Sr at 4.16 Å", "Cu": "2 La at 2.79 Å and 4 Ca at 2.94 Å"}, "lowest_mixture_of_other_formulas": [{"formula": "LaCu", "space_group": "Pnma", "share_of_atoms": 0.4, "formation_energy_eV_per_atom": -0.162, "structure_is_from": "the Materials Project"}, {"formula": "Sr2Ca", "space_group": "P-3m1", "share_of_atoms": 0.3, "formation_energy_eV_per_atom": -0.01, "structure_is_from": "our own calculations"}, {"formula": "Ca", "share_of_atoms": 0.3}], "energy_above_that_mixture_meV_per_atom": 92}, "notes_on_the_results": {"notes": ["The formation energy is relative to fcc Sr (ferromagnetic in r²SCAN, unlike the real metal; the moments lower that metal by about 8 meV per Sr atom), fcc Ca, double hcp La and fcc Cu.", "No lower state came from starting with parallel spins."]}, "run_times": {"relaxation_and_ground_state": ["The learned potential PET-MAD, first guess at the structure, which DFT may not use (5 atoms): 10 s on 4 vCPUs (AMD EPYC).", "r²SCAN single point, 4 runs (5 atoms): from 11 s (180 k-points, light settings) to 24 s (180 k-points, spin-polarised, light settings) on 4 vCPUs (Intel Xeon), summing to 72 s.", "r²SCAN relaxation, 2 runs (5 atoms): 24 s (200 k-points, 5 steps) and 35 s (432 k-points, 4 steps) on 4 vCPUs (Intel Xeon).", "r²SCAN single point with band energies (5 atoms, 250 k-points, bands at 115 k-points): 23 s on 4 vCPUs (Intel Xeon).", "Together these used 11 vCPU-minutes."]}}